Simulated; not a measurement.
{"formula": "Ag2PbIrCl8", "space_group": "P2/m", "property": "relaxed structure and formation energy", "method": {"name": "r²SCAN+rVV10", "program": "our DFT code", "known_error": "On layered crystals in our tests, it missed measured formation enthalpies by 0.08 eV per atom and volumes by 1.9% on average. Its competing phases and elements may have used any of our builds. Put on one zero, their energies agreed within 0.13 meV per atom in nine of ten, but about one magnetic run in fifty ended in another state."}, "notes": ["The hull is built from a list of measured and predicted phases of these elements, in the same method. Most of those were relaxed by a learned potential and then loosely by DFT, which in a few left the potential's cell as it was.", "In our tests the cohesive energies of 22 transition metals missed by 0.4 eV per atom on average, and a compound carries its elements' errors in proportion.", "Without spin–orbit coupling, which lowers free atoms of Tl, Pb, Bi and Po, the cohesive energy is too high.", "The states at the Fermi level are averaged over about 0.1 eV.", "A label such as Cl1 counts that element's sites, in the structure's order.", "The formation energy is relative to fcc Ag, fcc Pb, fcc Ir and Cl₂ molecules.", "Our list of phases has no other structure of this formula, so none was compared.", "Without a U, r²SCAN+rVV10 can turn an insulating oxide or halide with moments into a metal.", "r²SCAN+rVV10 can give a metal moments that are too large, or that the real one lacks, and can choose the wrong order."], "caution": "Some of these results are doubtful; see the notes after them.", "structure": {"cell": {"a": 5.891, "b": 7.994, "c": 6.649, "beta": 112.76}, "sites": [["Ag", "2i", 0, 0.2467, 0], ["Pb", "1c", 0, 0, 0.5], ["Ir", "1f", 0, 0.5, 0.5], ["Cl", "2m", 0.2748, 0, 0.2248], ["Cl", "2n", 0.2141, 0.5, 0.2723], ["Cl", "4o", 0.2646, 0.2959, 0.7231]], "relaxed_in": "r²SCAN+rVV10", "before_relaxation": {"source": "a calculated one from the Alexandria database", "space_group": "P2/m", "cell": {"a": 6.4, "b": 8.044, "c": 6.931, "beta": 111.81}, "sites": [["Ag", "2i", 0, 0.2461, 0], ["Pb", "1c", 0, 0, 0.5], ["Ir", "1f", 0, 0.5, 0.5], ["Cl", "2m", 0.244, 0, 0.2252], ["Cl", "2n", 0.1873, 0.5, 0.2678], ["Cl", "4o", 0.2464, 0.296, 0.7084]]}}, "values": {"formation_energy_eV_per_atom": -0.858, "energy_above_hull_meV_per_atom": 36, "cohesive_energy_eV_per_atom": 3.15, "band_gap_eV": 0.0, "states_at_fermi_level_per_eV_per_atom": 0.52, "unenhanced_sommerfeld_coefficient_mJ_per_K2_per_mol_of_atoms": 1.23, "density_g_per_cm3": 5.17, "volume_Å3_per_atom": 24.06, "magnetic_order": "ferromagnetic", "kind_of_order_is_decided_in_this_method": false, "net_moment_μB_per_formula_unit": 0.88, "formation_energy_with_spin_orbit_eV_per_atom": -0.84, "band_gap_with_spin_orbit_eV": 0.0, "states_at_fermi_level_with_spin_orbit_per_eV_per_atom": 0.57, "dimensions_of_bonding": 2, "is_polar": false, "nearest_neighbours_Å": {"Ir–Cl": 2.32, "Ag–Cl": 2.62, "Pb–Cl": 2.87}, "neighbours": {"Ag": "6 Cl (2 at 2.62, 2 at 2.68 and 2 at 2.86 Å) [AgCl₆ octahedron, angles 72 to 99°]", "Pb": "6 Cl (2 at 2.87 and 4 at 2.90 Å) [PbCl₆ octahedron, angles 71 to 109°]", "Ir": "6 Cl (2 at 2.32 and 4 at 2.35 Å) [IrCl₆ octahedron]", "Cl1": "2 Ag at 2.62 Å and 1 Pb at 2.87 Å", "Cl2": "1 Ir at 2.32 Å and 2 Ag at 2.68 Å", "Cl3": "1 Ir at 2.35 Å, 1 Ag at 2.86 Å and 1 Pb at 2.90 Å"}, "shortest_distances_of_other_pairs_Å": {"Ag–Pb": 3.87, "Ag–Ir": 3.89, "Ag–Ag": 3.94, "Pb–Ir": 4.0}, "lowest_mixture_of_other_formulas": [{"formula": "Ag2IrCl6", "space_group": "R-3", "share_of_atoms": 0.75, "formation_energy_eV_per_atom": -0.705, "structure_is_by_analogy": true}, {"formula": "PbCl2", "space_group": "Pnma", "share_of_atoms": 0.25, "formation_energy_eV_per_atom": -1.464, "structure_is_from": "the Materials Project"}], "energy_above_that_mixture_meV_per_atom": 36}, "notes_on_the_results": {"notes": ["DFT reaches this structure both by itself and after a learned potential has taken the relaxation's first steps. No distortion of lower symmetry was looked for, except any that an order of spins or orbitals brings, so the crystal may be unstable against one.", "The values with spin–orbit coupling rest on a further run, with no atom moved and the spins started along c. All the others leave it out. In our tests on six compounds, our DFT code and VASP differed by 0.01 eV per atom on average in the coupling's effect on the formation energy. The coupling's change in the states at the Fermi level is only rough, above all near a band's edge, since its tetrahedra aren't corrected for the bands' curvature.", "Through its 6 Cl, Ag shares edges with 2 Ag, 2 Pb and 2 Ir. Through its 6 Cl, Pb shares edges with 4 Ag and 2 Ir. Through its 6 Cl, Ir shares edges with 4 Ag and 2 Pb.", "The strongest bonds, judged by their lengths, form layers, and the shortest contact between those is Cl–Cl at 3.47 Å.", "The magnetic order is undecided, since the lowest states are too close to rank with confidence.", "Its Fermi level lies about 0.3 eV below a gap of about 1.7 eV, with 1 hole between them for every 12 atoms.", "Spin–orbit coupling takes its largest spin moment from 0.21 to 0.08 μB."]}, "run_times": {"relaxation_and_ground_state": ["The learned potential PET-MAD, first guess at the structure, which DFT may not use (12 atoms): 13 s on 4 vCPUs (Intel Xeon).", "Our DFT code, r²SCAN+rVV10 single point, 3 runs (12 atoms): from 9 s (72 k-points, light settings) to 21 s (36 k-points, spin-polarised) on 4 vCPUs, summing to 51 s.", "Our DFT code, r²SCAN+rVV10 single point, 20 runs (spin-polarised, light settings): from 5 s (12 atoms, 72 k-points) to 34 s (24 atoms, 45 k-points) on 16 vCPUs, summing to 4.2 min.", "Our DFT code, r²SCAN+rVV10 relaxation, 5 runs (12 atoms): from 9 s (48 k-points, spin-polarised, 2 steps) to 47 s (120 k-points, spin-polarised, 8 steps) on 16 vCPUs (Intel Xeon), summing to 2.3 min.", "Our DFT code, r²SCAN+rVV10 single point with band energies, 2 runs (12 atoms, 350 k-points, spin-polarised): 41 s (bands at 40 k-points) and 69 s (bands at 260 k-points) on 16 vCPUs (Intel Xeon).", "Our DFT code, r²SCAN+rVV10 single point with density of states (12 atoms, 90 k-points, 720-point k-mesh for the density of states, spin-polarised): 13 s on 16 vCPUs (AMD EPYC).", "Our DFT code, r²SCAN+rVV10+SOC single point with density of states (12 atoms, 90 k-points, 720-point k-mesh for the density of states): 49 s on 16 vCPUs (AMD EPYC).", "Together these used 2.6 vCPU-hours."]}}